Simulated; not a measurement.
{"formula": "HgZn3Se4", "space_group": "Pmn2_1", "property": "point defect", "of": {"defect": "Al on Zn's site", "site": ["Zn", "2a", 0, 0.8261, 0.4948]}, "method": {"name": "HSE06 supercell at one k-point, with the atoms held where r²SCAN+rVV10 left them after a search in PBEsol, and corrected for its size", "program": "VASP 6.6.1, with our DFT code for the band gap and the permittivities, and pydefect 0.10.1 for the correction", "known_error": "Twenty donors' levels were 0.13 eV from measured ones on average, but the eight deeper than 0.1 eV were 0.3 off and the worst 1.2."}, "notes": ["Charges from +1 to −1 were calculated, in a supercell of 48 atoms whose images lie 9.7 Å apart. There, at one mean-value k-point, away from Γ, VASP relaxed twelve defect structures with PBEsol, and then, with r²SCAN+rVV10, the best at each charge that the defect held. A relaxation stops, often at its first step in the second functional, once it is predicted to gain under 4 meV more in the first or 8 meV in the second, and that gain is counted. One that runs out of steps may have up to 50 meV left. The size correction (after Kumagai and Oba) uses a static permittivity of 10.9 to 11.7 by axis. Of two sites it is on the one that is lowest at a charge of +1, by 0.03 eV in PBEsol. Its other charges were started only there, and on another site its levels may differ.", "Only the nearest neighbours are listed, so longer bonds may be left out.", "A shallow level's depth isn't the hybrid's own, since the model takes its mass and permittivity from the study in r²SCAN.", "The remaining notes are on the crystal's structure and ground state.", "Without spin–orbit coupling, a narrow gap in r²SCAN+rVV10 of a compound of Sb, Te, Hg or Tl can be too wide as well as too narrow."], "caution": "Some of these results are doubtful; see the notes after them.", "structure": {"cell": {"a": 8.127, "b": 7.031, "c": 6.69}, "sites": [["Hg", "2a", 0, 0.1651, 0], ["Zn", "2a", 0, 0.8261, 0.4948], ["Zn", "4b", 0.2495, 0.3357, 0.4927], ["Se", "2a", 0, 0.161, 0.3953], ["Se", "2a", 0, 0.8109, 0.86], ["Se", "4b", 0.2364, 0.6579, 0.3583]], "relaxed_in": "r²SCAN+rVV10", "starting_structure": "a calculated one from the Alexandria database"}, "values": {"host_band_gap_eV": 1.69, "stable_charges": [1, 0], "transition_levels": [{"charges": "+1/0", "above_valence_band_eV": 1.68, "below_conduction_band_eV": 0.01, "kind": "shallow donor"}]}, "ground_state": {"method": "r²SCAN+rVV10", "program": "our DFT code", "energy_above_hull_meV_per_atom": 15, "magnetic_order": "none"}, "notes_on_the_results": {"notes": ["VASP then ran HSE06 on two of the defect's structures and on the perfect cell, with the atoms held. Those are the states that were stable in r²SCAN or might become so, and the hybrid hasn't tested any other charge. The valence-band top is the perfect cell's highest level, moved by r²SCAN's step from its k-point to the true top, and the gap of 1.7 eV is HSE06's by our DFT code. These values leave out spin–orbit coupling, which narrows the ground state's gap by 0.10 eV.", "As the Fermi level rises through the gap, the defect's charge goes from +1 to 0. (+1/0) is shallow: no deeper state of its electron was found, and a hydrogen-like model with a calculated band mass of 0.11 free-electron masses binds it by roughly 0.012 eV. No negative state was found to be stable in the gap.", "Counting from the valence-band top, the study from r²SCAN+rVV10's energies, in the same gap, has (+1/0) shallow, about 0.012 eV from the conduction-band bottom by a hydrogen-like model.", "At a charge of +1, it has 4 Se at 2.39 Å, where Zn had 4 Se at 2.44 Å.", "In HSE06 some of the charge is in a band at a charge of 0, so that state is left out.", "At a charge of −1 the extra electrons spread widely from each of the search's usual starting structures that settled in PBEsol, whose conduction band lies too low. So four distorted starting structures were relaxed again at a k-point where that band lies 0.39 eV higher. The lowest structure that kept those electrons localised was relaxed in r²SCAN+rVV10 at the usual k-point, and kept them there too.", "These further numbers aren't settled. A state at a charge of 0 isn't counted, since some of the charge is in a band. If it is counted, then by HSE06's own states, at +1 and 0, (+1/0) lies 0.83 eV inside the conduction band. The energy of so spread an electron depends on the cell. At its one k-point, the perfect crystal's lowest empty level lies 1.11 eV above the conduction-band bottom, and the electron gains up to 0.11 eV by exchange with itself."]}, "run_times": {"this_property": ["Our DFT code, r²SCAN single point, 2 runs (16 atoms): 26 s (36 k-points) and 62 s (96 k-points) on 4 vCPUs (Intel Xeon).", "Our DFT code, r²SCAN single point with band energies (16 atoms, 36 k-points, bands at 72 k-points): 19 s on 16 vCPUs (AMD EPYC).", "Our DFT code, r²SCAN single point with band energies, 2 runs (16 atoms): 12 s (36 k-points, bands at 5 k-points) and 51 s (54 k-points, bands at 4 k-points) on 4 vCPUs.", "Our DFT code, HSE06 single point (16 atoms, 54 k-points): 4.9 min on 16 vCPUs (AMD EPYC).", "Our DFT code, r²SCAN DFPT Γ-point phonons, permittivity and Born charges with their ground state (16 atoms, 72 k-points, 150-point k-mesh for the density and further k-points of its own for the field's response): 16 min on 4 vCPUs (Intel Xeon 6975P-C).", "pydefect, finite-size charge corrections, 13 runs: 2 to 3 s each on 4 vCPUs (AMD EPYC), summing to 27 s.", "Its runs, timed or not, include those on the perfect crystal, and the semilocal search for the defect's structures."]}}